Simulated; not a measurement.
{"material": "anatase TiO₂ with 1 Sn for Ti in 8 formula units, as a (001) film at 0% biaxial strain", "wanted": "its permittivity, soft modes and gap, as a capacitor's dielectric", "series": ["anatase TiO₂ with 1 M for Ti in 8 formula units, as a (001) film at 0% biaxial strain: M changes", "anatase TiO₂ with 1 Sn for Ti in 8 formula units, as a (001) film under biaxial strain: the strain changes", "anatase TiO₂ with 1 Sn for Ti in 8 formula units, as a (hkl) film at 0% biaxial strain: the film's plane changes"], "method": "Plane-wave PAW DFT in VASP 6.6.1 (a patched build, r10), at 0 K and without spin, in a neutral periodic cell, Ti₇SnO₁₆. It has a cutoff of 600 eV, mostly the GW potentials, a correction for Pulay stress, and 8 k-points, moved a quarter of a step off Γ. The learned potential PET-MAD searched for distortions from 33 shaken starts, and PBEsol relaxed its lowest minimum. Each functional relaxed the atoms and the lattice itself, and went on downhill wherever a vibration at Γ was unstable, alone or with a strain, whose stiffness was taken from the learned potential. So only distortions with this cell's period were tried. The film is a bulk cell with no surfaces, which can stretch and shear out of its plane. Its strain is counted from the stress-free cell's lattice in the same functional, with the shear that its dopants' order gives it, and is positive in tension. Force constants are by central differences: along all 69 directions in PBEsol, and along the soft and polar ones (16 in r²SCAN+rVV10 and 16 in the LDA) in the others, with PBEsol's between the rest. Optical permittivities and Born charges are by perturbation theory, which VASP doesn't have for meta-GGAs. So each permittivity that is labelled r²SCAN+rVV10 has that functional's structure and forces, but PBEsol's optical part and Born charges on that structure. For fields of 1 MV/cm, the atoms are relaxed at fixed strain under the field's forces on their zero-field Born charges, with the symmetry that the field leaves. Gaps are on a finer mesh through Γ. A hybrid's is for the r²SCAN+rVV10 structure, as PBEsol's gap there plus the hybrid's change from it on a coarse mesh. The dielectric-dependent hybrid is PBE0 with its share of exact exchange set to 1 over PBEsol's mean optical permittivity there.", "definitions": "Permittivities are relative and at fixed strain, for one domain with classical ions at 0 K, and have no part from moving walls, hopping defects or carriers. a, b and c are the conventional axes of the ideal anatase structure, as this cell deforms them. Where it shears them, values along a, b and c are along the three perpendicular directions that lie nearest to them. A mean is a third of the trace. A numerical range is for every force constant being 0.1 eV/Å² stiffer or softer, and a permittivity is given as over a value where a direction that carries a dipole is too flat to resolve. The permittivity between two fields is the change in electric displacement over the change in field, each applied to the relaxed cell. An axis's soft mode is the lowest transverse vibration that gives at least a tenth of the ions' permittivity along it, or else the one that gives most. Where several give about a tenth, a slight change in the forces can change which that is. Even with no strain, a film's plane can split equal vibrations, and so their share. A negative frequency is an imaginary one. A polar distortion is one that allows a polarisation which the ions on their ideal sites wouldn't, and may be only a dopant's off-centring. Shifts are from the nearest ideal sites, less the anions' mean shift. Their polarisation has no part from the electrons, and includes that of the atoms that move around a dopant or vacancy, which isn't ferroelectricity. Space groups hold within 0.012 Å, and coordinations are Hoppe's effective ones. A cell's framework is the bonds of the cations on Ti's sites, up to 1.3 times each one's mean length. The cell counts as its phase while it keeps most of the ideal framework's bonds, gains few others, and keeps roughly its shape, so it may be tilted, distorted, or rebuilt around a dopant.", "known_errors": ["Against measurements, where the first method is judged by marks that were set beforehand. In these checks alone, a cell with any polar distortion counts as having a 1/ε of 0, since none of the measured crystals is ferroelectric.", "1/ε of rutile, anatase, SnO₂ and GeO₂ at room temperature, in r²SCAN+rVV10, PBEsol and the LDA: 7 values are off by a mean 27%, 31% and 21%, or with signs −23%, −31% and −19% (mark 20%). That misses.", "1/ε of rutile, titanates and BaZrO₃ under 50 K, in r²SCAN+rVV10, PBEsol and the LDA: 6 values are off by a mean 32%, 49% and 31%, or with signs −27%, −49% and −2.7% (mark 20%). That misses.", "1/ε between undoped oxides or their axes, in r²SCAN+rVV10, PBEsol and the LDA: 20 changes are off by 23%, 24% and 26% of their mean size (mark 50%); the sign is right in 20, 20 and 20 of 20 (mark 80%). That passes. Scored again afterwards, with each polar cell's own permittivity: 20 changes are off by 24%, 26% and 26% of their mean size; the sign is right in 20, 19 and 20 of 20.", "1/ε with doping or alloying, in rutile, perovskites and MgO, where Al in rutile has only a sign, in r²SCAN+rVV10, PBEsol and the LDA: 7 changes are off by 132%, 122% and 136% of their mean size (mark 50%); the sign is right in 8, 5 and 7 of 10 (mark 80%). That misses. Scored again afterwards, with each polar cell's own permittivity: 7 changes are off by 62%, 72% and 63% of their mean size; the sign is right in 8, 6 and 7 of 10.", "Anatase's soft mode under strain, with no measurement on strained rutile, in r²SCAN+rVV10, PBEsol and the LDA: 3 changes are off by 113%, 121% and 62% of their mean size (mark 50%); the sign is right in 3, 3 and 3 of 3 (mark 100%). That misses.", "SrTiO₃'s permittivity between ±1 MV/cm at room temperature, from a fit that is probably extrapolated, and which of two directions in rutile a field lowers more, in r²SCAN+rVV10, PBEsol and the LDA: 1 value is off by 39%, 54% and 17%, or with signs 39%, 54% and 17% (mark 30%); the sign is right in 1, 1 and 1 of 1 (mark 100%). That misses.", "Undoped oxides' soft modes at room temperature, in r²SCAN+rVV10, PBEsol and the LDA: 11 values are off by a mean 17%, 27% and 15%, or with signs −14%, −27% and −9% (mark 15%). That misses.", "Lattice constants from rutile to RuO₂, IrO₂ and SnO₂, in r²SCAN+rVV10, PBEsol and the LDA: 6 changes are off by 10%, 17% and 16% of their mean size (mark 20%); the sign is right in 6, 6 and 6 of 6 (mark 100%). That passes.", "Undoped oxides' lattice constants at room temperature, in r²SCAN+rVV10, PBEsol and the LDA: 12 values are off by a mean 0.2%, 0.3% and 1.2%, or with signs −0.2%, −0.3% and −1.2% (mark 0.5%). That passes.", "Undoped oxides' optical permittivity, which for the first method is PBEsol's on its structure, in r²SCAN+rVV10, PBEsol and the LDA: 7 values are off by a mean 15%, 16% and 15%, or with signs 15%, 16% and 15% (mark 10%). That misses.", "Undoped oxides' gaps, mostly optical ones, in HSE06, the dielectric-dependent hybrid, r²SCAN+rVV10, PBEsol and the LDA: 18 values are off by a mean 8%, 6%, 29%, 42% and 40%, or with signs −2.6%, 3.0%, −29%, −42% and −40% (mark 10%); 11 changes are off by 38%, 20%, 38%, 48% and 43% of their mean size (mark 50%); the sign is right in 10, 11, 10, 9 and 10 of 11 (mark 80%). That passes.", "A ferroelectric cell's permittivity is that of one frozen domain. So a dopant or strain that makes it more polar can lower it here, and yet raise it at room temperature, by bringing the Curie point nearer. No such permittivity has a check against measurements.", "A finer k-mesh moved a soft mode's force constant by up to 0.1 eV/Å² in rutile, anatase and SrTiO₃, which is about 3% of a permittivity of 100, and 30% of one of 1,000. Equivalent axes can differ by as much. Four cases were repeated whole on finer meshes, which moved their gaps by under 1%.", "In the first 63 repeats in Quantum ESPRESSO, with other potentials, PBEsol's 1/ε differed by a median 3%. Soft crystals differed more: KTaO₃'s permittivity was about 330 here and 2,500 there, and BaO's 109 and 75.", "A doped cell is one arrangement, and not an average over them. So the arrangement, and the cell's shape, can decide the sign of a change, and of a trend with the share.", "The learned potential slightly favours polar forms. Of the first 135 cells that were searched again from another seed, two ended lower, by 1 and 4 meV per formula unit. "], "static_permittivity_normal_to_the_film": {"r²SCAN+rVV10": 23.8, "PBEsol": 24.9, "LDA": 23.1}, "static_permittivity_along_a_b_c": {"r²SCAN+rVV10": [55.1, 55.1, 23.8], "PBEsol": [61.4, 61.4, 24.9], "LDA": [49.3, 49.3, 23.1]}, "mean_static_permittivity": {"r²SCAN+rVV10": 44.7, "PBEsol": 49.2, "LDA": 40.6}, "optical_permittivity_along_a_b_c": {"PBEsol on the r²SCAN+rVV10 structure": [6.4, 6.4, 5.94], "PBEsol": [6.38, 6.38, 5.94], "LDA": [6.4, 6.4, 5.93]}, "normal to the film": {"static_permittivity's_numerical_range": {"r²SCAN+rVV10": [23.6, 23.9], "PBEsol": [24.7, 25.1], "LDA": [22.9, 23.2]}, "permittivity_between_fields_of_±1_MV_per_cm": {"r²SCAN+rVV10": 23.8, "PBEsol": 24.8, "LDA": 22.9}, "polarisation_gained_in_each_field_uC_per_cm2": {"r²SCAN+rVV10": [2.02, 2.02], "PBEsol": [2.1, 2.1], "LDA": [1.94, 1.94]}, "energy_stored_in_each_field_J_per_cm3": {"r²SCAN+rVV10": [1.01, 1.01], "PBEsol": [1.05, 1.05], "LDA": [0.96, 0.96]}}, "soft_mode_along_a_b_c_per_cm": {"r²SCAN+rVV10": [127, 127, 309], "PBEsol": [113, 113, 294], "LDA": [132, 132, 310]}, "its_share_of_the_ions'_permittivity": {"r²SCAN+rVV10": [0.15, 0.15, 0.37], "PBEsol": [0.21, 0.21, 0.34], "LDA": [0.14, 0.14, 0.35]}, "the_cell's_lowest_and_highest_optical_vibration_per_cm": {"PBEsol": [62, 804]}, "gap_eV": {"r²SCAN+rVV10": 2.58, "PBEsol": 2.18, "LDA": 2.16, "HSE06": 3.74, "dielectric-dependent hybrid": 3.64}, "dielectric-dependent_hybrid's_share_of_exact_exchange": 0.16, "space_group": {"r²SCAN+rVV10": "P-42m", "PBEsol": "P-42m", "LDA": "P-42m"}, "a_b_c_A": {"r²SCAN+rVV10": [3.792, 3.792, 9.702], "PBEsol": [3.787, 3.787, 9.752], "LDA": [3.758, 3.758, 9.667]}, "angles_deg": {"r²SCAN+rVV10": [90.0, 90.0, 90.0], "PBEsol": [90.0, 90.0, 90.0], "LDA": [90.0, 90.0, 90.0]}, "volume_per_formula_unit_A3": {"r²SCAN+rVV10": 34.88, "PBEsol": 34.97, "LDA": 34.13}, "mean_polar_shift_of_Ti_along_a_b_c_A": {"r²SCAN+rVV10": [0.0, 0.0, 0.0], "PBEsol": [0.0, 0.0, 0.0], "LDA": [0.0, 0.0, 0.0]}, "as_a_film": {"normal_along_a_b_c": [0.0, 0.0, 1.0], "mean_stress_in_the_plane_GPa": {"r²SCAN+rVV10": 0.0, "PBEsol": 0.0, "LDA": 0.0}, "energy_over_the_stress-free_cell_meV_per_formula_unit": {"r²SCAN+rVV10": 0.0, "PBEsol": 0.0, "LDA": 0.0}}, "what_explains_them_in_r²SCAN+rVV10": {"by_element": {"Ti": {"mean_bond_A": 1.949, "shortest_bond_A": 1.904, "coordination": 5.9, "largest_shift_A": 0.07, "mean_PBEsol_born_charge_along_a_b_c_e": [6.35, 6.35, 5.52]}, "Sn": {"mean_bond_A": 2.032, "shortest_bond_A": 2.014, "coordination": 6.0, "largest_shift_A": 0.0, "mean_PBEsol_born_charge_along_a_b_c_e": [4.74, 4.74, 4.82]}, "O": {"largest_shift_A": 0.1, "mean_PBEsol_born_charge_along_a_b_c_e": [-3.07, -3.07, -2.71]}}, "framework's_bonds": {"ideal": 48, "lost": 0, "new": 0}, "valence_edge": {"over_the_mean_potential_at_the_oxygen_cores_eV": 122.29, "elements'_shares": {"O": 0.97}}, "conduction_edge": {"over_the_mean_potential_at_the_oxygen_cores_eV": 124.86, "elements'_shares": {"Ti": 0.98}}}, "changes": {"from": "anatase TiO₂ with 1 Sn for Ti in 8 formula units, stress-free", "1000 over the mean static permittivity": {"r²SCAN+rVV10": 0.0, "PBEsol": 0.0, "LDA": 0.0, "methods_agree_on_the_sign": "too close to tell"}, "the gap, in eV": {"r²SCAN+rVV10": 0.0, "PBEsol": 0.0, "LDA": 0.0, "HSE06": 0.0, "dielectric-dependent hybrid": 0.0, "methods_agree_on_the_sign": "too close to tell"}}, "r²SCAN+rVV10_structure": {"cell_A": [[3.792, 3.792, 0.0], [3.792, -3.792, 0.0], [0.0, 0.0, -9.702]], "fractional_positions": {"Ti": "0.0000 0.5000 0.5000; 0.2469 0.2531 0.2437; 0.0000 0.0000 0.0000; 0.2469 0.7469 0.7563; 0.7531 0.2531 0.7563; 0.7531 0.7469 0.2437; 0.5000 0.5000 0.0000", "Sn": "0.5000 0.0000 0.5000", "O": "0.0000 0.5000 0.2891; 0.0000 0.5000 0.7109; 0.0000 0.0000 0.7966; 0.5000 0.0000 0.2861; 0.2496 0.2504 0.0404; 0.2425 0.2575 0.4492; 0.5000 0.0000 0.7139; 0.0000 0.0000 0.2034; 0.2425 0.7425 0.5508; 0.2496 0.7496 0.9596; 0.5000 0.5000 0.7966; 0.7575 0.2575 0.5508; 0.7504 0.7496 0.0404; 0.7575 0.7425 0.4492; 0.7504 0.2504 0.9596; 0.5000 0.5000 0.2034"}}, "run_times": ["a search with the learned potential PET-MAD, 2 runs (24 atoms): 61 to 85 s each on 16 vCPUs (AMD EPYC).", "PBEsol relaxation in VASP, 4 runs (24 atoms): 116 to 208 s each on 16 vCPUs (AMD EPYC).", "PBEsol forces on displaced atoms in VASP, 2 runs (24 atoms): 762 to 923 s each on 16 vCPUs (AMD EPYC, Intel Xeon).", "r²SCAN+rVV10 relaxation in VASP, 2 runs (24 atoms): 986 to 1,172 s each on 16 vCPUs (AMD EPYC).", "PBEsol permittivity and Born charges by perturbation theory in VASP, 3 runs (24 atoms): 642 to 752 s each on 16 vCPUs (AMD EPYC, Intel Xeon).", "r²SCAN+rVV10 forces on displaced atoms in VASP, 4 runs (24 atoms): 594 to 1,157 s each on 16 vCPUs (AMD EPYC).", "r²SCAN+rVV10 relaxation under constant forces in VASP (24 atoms): 564 s on 16 vCPUs (AMD EPYC).", "r²SCAN+rVV10 levels on a fine mesh in VASP (24 atoms): 389 s on 16 vCPUs (Intel Xeon).", "PBEsol relaxation under constant forces in VASP (24 atoms): 169 s on 16 vCPUs (AMD EPYC).", "PBEsol levels on a fine mesh in VASP, 3 runs (24 atoms): 177 to 287 s each on 16 vCPUs (AMD EPYC, Intel Xeon).", "LDA relaxation in VASP, 2 runs (24 atoms): 120 to 140 s each on 16 vCPUs (AMD EPYC, Intel Xeon).", "LDA forces on displaced atoms in VASP, 2 runs (24 atoms): 388 to 446 s each on 16 vCPUs (AMD EPYC).", "LDA permittivity and Born charges by perturbation theory in VASP (24 atoms): 2,061 s on 16 vCPUs (AMD EPYC).", "LDA relaxation under constant forces in VASP (24 atoms): 133 s on 16 vCPUs (AMD EPYC).", "LDA levels on a fine mesh in VASP (24 atoms): 272 s on 16 vCPUs (AMD EPYC).", "HSE06 single point in VASP, 2 runs (24 atoms): 691 to 915 s each on 32 vCPUs (AMD EPYC).", "dielectric-dependent hybrid single point in VASP (24 atoms): 747 s on 32 vCPUs (AMD EPYC)."]}